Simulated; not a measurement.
{"material": "amorphous SiO₂/largely crystalline HfO₂ with an oxide layer of Be", "family": "dipole layers between amorphous silica and largely crystalline hafnia", "design": {"dopant": "Be", "codopant": null, "share": 50}, "added_cations_1e14_per_cm2": {"Be": 7.26}, "method": "Learned potentials made this structure. NEP89 quenched the two films, and PET-MAD relaxed them, and then, with every mass set to 25 u, melted the middle of the stack at 5000 K, held it at 3200 K for 4.5 ps, cooled it to 1400 K in 9 ps and then to 100 K, and relaxed it. r²SCAN at 500 eV (PAW, Γ point, dipole correction) then relaxed it for up to 12 steps, towards 0.12 eV/Å. Atoms tagged 0 stayed where the potentials put them, and those tagged 2 moved as one body. The undoped stacks' and crystalline oxides' values were calculated beforehand in the DFT code, with the same PAW files. A threshold shift is the vacuum step of a blank, which is the same stack with a layer of HfO₂, less this stack's.", "check_against_measurements": "This method missed its check: for six elements, differences between mean shifts were 0.32 V off, where 0.25 was allowed and predicting no change gives 0.44. That supports a large change's direction, and not its size. The other quantities are unchecked. No measured shift was compared for Be.", "limits": "There is no silicon channel, gate metal or fixed charge, and the layer was put at the interface by hand. The potentials have no explicit long-range electrostatics. PET-MAD's energies favour large dipoles more than r²SCAN's do, so it probably exaggerates differences between layers. The slab's free faces can set its gap. The melt's height is fixed by an assumed volume for each oxide, which the added thickness mostly repeats.", "note": "This is one small glass. Its step scatters from glass to glass by 0.6 to 1.2 V, depending on the layer, so only the mean of many is a prediction. A state's shares are as the DFT code divides it among the atoms, and another division would give other shares.", "zero_of_the_shifts": "The blank only adds HfO₂ to HfO₂, which should shift nothing, yet its vacuum step lies 0.26 ± 0.05 V from that of the stack with no layer, for an unknown cause. So the zero of these shifts is unsure by about that much, and those from the blank were mostly more negative than the measured ones.", "threshold_shift_of_all_cells_V": {"mean": 0.151, "standard_error": 0.078, "cells": 127, "mean_from_the_stack_with_no_layer": 0.411}, "r2SCAN": {"vacuum_step_hafnia_less_silica_eV": -1.111, "slab_gap_eV": 4.444, "highest_filled_state_shares": {"O": 0.95, "Si": 0.0, "Hf": 0.05, "Be": 0.0}, "lowest_empty_state_shares": {"O": 0.38, "Si": 0.0, "Hf": 0.62, "Be": 0.0}, "threshold_shift_V": -0.892, "largest_force_left_eV_per_angstrom": 0.061, "dopants": {"Be": {"effective_coordination_number": 3.33, "oxygen_bond_angstrom": 1.581, "share_of_its_oxygens_on_Si": 0.46, "share_of_its_oxygens_on_Hf": 0.71}}, "Si_O_Si_bridges": 40, "oxygens_on_one_Si": 16, "O_O_bonds": 0}, "structure_from_the_learned_potentials": {"cell_angstrom": [10.5, 10.5, 28.0], "elements": "O O Si O Si Si Si O O O O Si O O O O O O O Si O Si O Si O Si Si O O Si O Si O O O O O Si O O Si O Si Si O O Si O O O O Si Si O O O Si O Si O O O O O O O O Si O Si Si O Hf O O Hf O Hf O O Hf O Hf O O O O O Hf Hf O O Hf O O O O Hf O O Hf O O O O O O O Hf Hf O O O O Hf O Hf O Hf Hf O O Hf Hf Hf O O Hf O O Hf O Hf O O O O Hf O Hf O O O O O O O Be Be O O Be O Be Be O O Be Be Be", "tags": "0111000110110110100101010110110110111100010001011111101100011000100111012211111112222121122112112121121111221221212222211222112122222111221121211111111111111111", "positions_angstrom": [[1.367, 3.552, 9.173], [0.401, 5.724, 10.644], [6.76, 5.074, 9.671], [8.135, 1.485, 15.603], [2.68, 0.043, 7.378], [1.785, 3.06, 7.676], [7.221, 2.867, 6.062], [6.186, 7.485, 12.823], [7.548, 1.487, 10.525], [1.906, 1.447, 7.61], [2.942, 1.114, 11.643], [5.172, 6.984, 11.557], [5.672, 4.278, 8.765], [9.684, 0.202, 11.169], [2.831, 4.912, 10.962], [3.459, 10.0, 8.724], [9.441, 9.18, 16.78], [0.466, 3.497, 6.751], [2.461, 7.602, 8.703], [2.441, 9.97, 17.976], [6.526, 1.433, 5.66], [0.728, 6.792, 14.876], [8.234, 2.994, 7.414], [6.833, 0.085, 10.485], [9.153, 5.465, 6.684], [3.737, 4.339, 12.182], [4.529, 1.523, 11.659], [6.089, 9.77, 6.894], [5.24, 0.499, 10.604], [1.898, 0.357, 12.617], [8.081, 5.749, 9.002], [0.002, 9.367, 11.002], [0.914, 3.529, 11.878], [5.876, 3.805, 6.274], [6.188, 9.574, 14.258], [9.746, 7.951, 11.368], [6.022, 6.317, 10.4], [1.35, 4.404, 10.579], [10.291, 7.312, 7.997], [7.688, 7.738, 7.472], [4.943, 3.433, 7.585], [7.18, 9.591, 11.76], [8.811, 6.591, 7.805], [9.366, 3.856, 6.531], [3.839, 0.305, 6.23], [4.09, 8.022, 10.88], [5.399, 0.698, 6.627], [3.102, 3.969, 13.602], [8.932, 5.49, 12.318], [7.15, 4.028, 13.546], [1.331, 9.499, 11.958], [10.164, 6.482, 11.91], [8.069, 4.12, 12.223], [5.242, 8.067, 8.684], [7.261, 4.11, 10.852], [10.336, 4.614, 17.411], [3.756, 8.474, 9.256], [8.5, 3.417, 5.142], [6.584, 8.789, 8.062], [2.653, 0.032, 14.005], [9.065, 2.747, 12.119], [1.533, 9.385, 7.081], [3.312, 3.668, 7.375], [7.314, 9.8, 9.111], [10.052, 3.191, 14.422], [0.505, 9.265, 9.474], [5.182, 1.82, 7.817], [7.157, 8.879, 13.209], [4.57, 3.148, 11.444], [0.029, 2.746, 12.974], [1.046, 8.33, 8.26], [0.662, 1.288, 13.094], [8.43, 9.594, 21.324], [4.932, 0.529, 22.851], [0.54, 6.69, 13.257], [4.687, 0.196, 14.69], [3.585, 0.614, 18.277], [6.643, 2.86, 15.188], [8.455, 6.969, 18.394], [1.012, 6.795, 18.615], [10.173, 2.894, 18.616], [10.178, 5.462, 21.042], [1.426, 4.343, 21.328], [3.18, 0.206, 21.039], [3.179, 5.453, 21.033], [8.432, 9.447, 19.185], [10.18, 0.211, 21.031], [7.155, 6.365, 15.851], [8.566, 5.502, 17.082], [6.68, 6.929, 22.424], [1.428, 0.528, 22.852], [2.891, 5.178, 17.738], [3.097, 4.484, 15.589], [1.426, 2.97, 22.802], [6.705, 9.255, 17.122], [2.577, 2.794, 16.598], [4.925, 2.971, 22.806], [6.816, 2.945, 18.748], [3.178, 2.927, 20.846], [6.251, 1.132, 18.151], [8.061, 0.184, 17.344], [8.427, 5.782, 22.858], [4.622, 5.735, 12.525], [1.392, 4.172, 19.286], [10.364, 1.934, 16.748], [1.732, 0.006, 16.594], [10.179, 8.184, 20.845], [6.679, 8.183, 20.841], [6.595, 8.104, 18.706], [10.18, 6.932, 22.43], [4.93, 5.78, 22.847], [5.255, 1.671, 15.808], [10.18, 2.935, 20.844], [8.56, 1.69, 18.688], [3.18, 6.926, 22.421], [3.18, 8.179, 20.837], [10.181, 1.678, 22.426], [6.681, 0.21, 21.034], [6.68, 1.676, 22.429], [3.0, 3.011, 18.604], [1.278, 9.563, 19.094], [8.431, 0.528, 22.852], [1.429, 9.593, 21.323], [3.18, 1.676, 22.43], [10.102, 8.292, 18.592], [4.922, 3.66, 19.1], [8.429, 8.223, 22.797], [3.229, 6.858, 18.92], [4.929, 8.221, 22.795], [8.432, 2.97, 22.799], [4.929, 4.338, 21.327], [6.68, 5.458, 21.036], [8.43, 4.345, 21.329], [9.788, 6.868, 15.7], [3.793, 9.242, 15.639], [5.153, 6.718, 18.734], [1.432, 8.222, 22.796], [4.931, 9.592, 21.323], [3.027, 8.408, 17.711], [5.707, 6.122, 14.623], [1.432, 5.781, 22.853], [5.181, 1.339, 13.11], [6.674, 2.931, 20.848], [8.406, 4.245, 19.166], [4.014, 6.58, 15.497], [1.379, 1.765, 18.623], [5.171, 9.446, 19.287], [2.237, 9.642, 15.292], [9.569, 2.197, 15.506], [1.672, 8.074, 15.283], [7.341, 3.796, 16.862], [1.118, 5.297, 18.111], [8.478, 8.524, 14.04], [5.064, 0.207, 18.43], [3.225, 7.872, 15.958], [5.174, 4.336, 15.268], [1.447, 5.461, 15.36], [8.867, 1.434, 11.151], [1.367, 1.571, 16.934], [9.045, 8.283, 15.472]]}, "structure_after_r2SCAN": {"cell_angstrom": [10.5, 10.5, 28.0], "elements": "O O Si O Si Si Si O O O O Si O O O O O O O Si O Si O Si O Si Si O O Si O Si O O O O O Si O O Si O Si Si O O Si O O O O Si Si O O O Si O Si O O O O O O O O Si O Si Si O Hf O O Hf O Hf O O Hf O Hf O O O O O Hf Hf O O Hf O O O O Hf O O Hf O O O O O O O Hf Hf O O O O Hf O Hf O Hf Hf O O Hf Hf Hf O O Hf O O Hf O Hf O O O O Hf O Hf O O O O O O O Be Be O O Be O Be Be O O Be Be Be", "tags": "0111000110110110100101010110110110111100010001011111101100011000100111012211111112222121122112112121121111221221212222211222112122222111221121211111111111111111", "positions_angstrom": [[1.367, 3.552, 9.173], [0.401, 5.746, 10.484], [6.759, 5.082, 9.648], [8.225, 1.136, 15.292], [2.68, 0.043, 7.378], [1.785, 3.06, 7.676], [7.221, 2.867, 6.062], [6.069, 7.406, 12.864], [7.405, 1.381, 10.745], [1.906, 1.447, 7.61], [2.977, 1.095, 11.6], [5.14, 6.915, 11.542], [5.672, 4.278, 8.765], [9.639, 0.192, 11.141], [2.857, 4.876, 10.856], [3.459, 10.0, 8.724], [9.657, 8.792, 16.485], [0.466, 3.497, 6.751], [2.461, 7.602, 8.703], [2.634, 9.575, 17.68], [6.526, 1.433, 5.66], [0.851, 6.488, 14.654], [8.234, 2.994, 7.414], [6.82, -0.07, 10.542], [9.153, 5.465, 6.684], [3.808, 4.199, 11.981], [4.576, 1.463, 11.609], [6.089, 9.77, 6.894], [5.209, 0.255, 10.702], [1.908, 0.35, 12.546], [8.081, 5.749, 9.002], [-0.034, 9.363, 10.977], [0.881, 3.636, 11.867], [5.876, 3.805, 6.274], [6.367, 9.741, 14.031], [9.726, 7.941, 11.301], [6.073, 6.339, 10.392], [1.348, 4.435, 10.534], [10.291, 7.312, 7.997], [7.688, 7.738, 7.472], [4.943, 3.433, 7.585], [7.24, 9.285, 11.631], [8.811, 6.591, 7.805], [9.366, 3.856, 6.531], [3.839, 0.305, 6.23], [4.061, 7.959, 10.868], [5.399, 0.698, 6.627], [3.212, 3.672, 13.355], [8.918, 5.493, 12.172], [7.152, 4.053, 13.427], [1.291, 9.502, 11.922], [10.162, 6.463, 11.765], [8.084, 4.116, 12.111], [5.242, 8.067, 8.684], [7.263, 4.046, 10.757], [10.543, 4.191, 17.103], [3.756, 8.474, 9.256], [8.5, 3.417, 5.142], [6.584, 8.789, 8.062], [2.681, -0.086, 13.88], [9.079, 2.75, 12.019], [1.533, 9.385, 7.081], [3.312, 3.668, 7.375], [7.314, 9.8, 9.111], [9.938, 3.123, 14.345], [0.505, 9.265, 9.474], [5.182, 1.82, 7.817], [7.163, 8.704, 13.137], [4.625, 3.035, 11.172], [0.024, 2.768, 12.91], [1.046, 8.33, 8.26], [0.71, 1.33, 13.017], [8.626, 9.124, 20.96], [5.128, 0.06, 22.487], [0.621, 6.562, 13.046], [4.697, 0.042, 14.547], [3.804, 0.206, 17.961], [6.68, 2.466, 14.837], [8.686, 6.52, 18.139], [1.235, 6.366, 18.267], [10.381, 2.454, 18.276], [10.373, 4.992, 20.678], [1.621, 3.873, 20.964], [3.376, -0.264, 20.676], [3.374, 4.983, 20.669], [8.619, 9.01, 18.839], [10.376, -0.259, 20.668], [7.253, 6.048, 15.808], [8.741, 5.019, 16.836], [6.876, 6.459, 22.06], [1.624, 0.058, 22.488], [3.074, 4.743, 17.432], [3.226, 4.155, 15.346], [1.621, 2.5, 22.438], [6.938, 8.8, 16.753], [2.695, 2.385, 16.248], [5.12, 2.502, 22.442], [6.991, 2.487, 18.372], [3.373, 2.458, 20.482], [6.482, 0.629, 17.89], [8.259, -0.225, 17.015], [8.623, 5.312, 22.494], [4.682, 5.559, 12.39], [1.588, 3.709, 18.937], [10.516, 1.501, 16.393], [1.93, -0.387, 16.31], [10.374, 7.715, 20.481], [6.874, 7.713, 20.477], [6.806, 7.627, 18.318], [10.375, 6.462, 22.066], [5.125, 5.31, 22.483], [5.359, 1.395, 15.752], [10.376, 2.465, 20.48], [8.76, 1.272, 18.355], [3.376, 6.457, 22.057], [3.375, 7.709, 20.473], [10.376, 1.208, 22.062], [6.876, -0.26, 20.67], [6.876, 1.206, 22.066], [3.206, 2.546, 18.246], [1.484, 9.115, 18.769], [8.626, 0.058, 22.488], [1.625, 9.123, 20.959], [3.375, 1.206, 22.066], [10.287, 7.839, 18.259], [5.111, 3.197, 18.744], [8.624, 7.754, 22.434], [3.433, 6.463, 18.576], [5.124, 7.751, 22.431], [8.627, 2.5, 22.436], [5.124, 3.868, 20.963], [6.876, 4.988, 20.672], [8.625, 3.875, 20.966], [9.907, 6.48, 15.466], [3.968, 8.861, 15.191], [5.343, 6.257, 18.398], [1.627, 7.752, 22.432], [5.126, 9.122, 20.96], [3.256, 8.035, 17.356], [5.902, 5.751, 14.487], [1.627, 5.311, 22.49], [5.232, 1.452, 13.1], [6.87, 2.461, 20.485], [8.578, 3.813, 18.792], [4.15, 6.209, 15.277], [1.567, 1.305, 18.275], [5.358, 8.96, 18.92], [2.37, 9.28, 15.0], [9.607, 1.9, 15.271], [1.811, 7.746, 15.059], [7.495, 3.368, 16.511], [1.328, 4.858, 17.802], [8.429, 8.17, 13.935], [5.272, -0.255, 18.118], [3.404, 7.527, 15.67], [5.28, 3.971, 15.11], [1.579, 5.132, 15.03], [8.793, 1.397, 11.188], [1.528, 1.164, 16.593], [9.106, 7.864, 15.291]]}, "run_times": ["melt and quench of 2 cells with the learned potential PET-MAD, 64 runs (160 atoms): 2,552 to 5,423 s each on 4 vCPUs (AMD EPYC, Intel Xeon).", "r²SCAN relaxation, 127 runs (160 atoms): 100 to 763 s each on 16 vCPUs (AMD EPYC, Intel Xeon).", "HSE06 single point, 4 runs (160 atoms): 381 to 795 s each on 16 vCPUs (AMD EPYC, Intel Xeon)."]}